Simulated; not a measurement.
{"series": "Ge on the Si site of amorphous SiO₂ in a stack of SiO₂ on strained Si₀.₇₅Ge₀.₂₅(110), by its depth at interface 2, strained Si₀.₇₅Ge₀.₂₅(110) under SiO₂", "what_changes": "its depth, and with it the local bonds and strain, and the potential of any built-in field, which in a glass is an accident of this small cell", "about": "These values are gathered from the members' own records, and the series may have further members that aren't given here. A pair of members is compared in the methods that have both. The methods disagree on it if two put it in opposite orders, each by more than any stated margin, and it's otherwise too close to tell if one is within that margin. Signs are counted likewise. A percentage is null where the mean size is within the margin. Agreement between methods doesn't show that they're right.", "quantities": [{"quantity": "the formation energy of charge 0, in eV, with atoms exchanged with their elements", "methods_and_checks": ["Plane-wave PAW DFT, with waves that fade out about a cutoff of 510 eV and end at 561, the one k-point (¼, ¼, ¼) and 0.01 eV of Gaussian smearing. The meta-GGA r²SCAN and the screened hybrid HSE06 each relaxed all the atoms, at a fixed lattice. Each cell is a periodic stack of 200 to 350 atoms or so, and a charge's images are corrected for in a model of layered dielectrics. Each charge has the lowest form that a search found near that site with the charge kept at the defect. Where a level lies outside the stack's gap, one of its charges is only metastable, and may lie several eV over a form that gives its carrier to the bands. A layer's band edges are calculated apart, in the same functional on a k-mesh, and lined up by the potential at its inner atoms. They are the bulk material's, and lack a thin layer's confinement, though a monolayer's are those of the lone sheet. A crystal's have r²SCAN's shift from spin–orbit coupling, which nothing else has, and a glass's lie in the tails of its bands. Against 10 measured levels of dangling bonds at Si and SiC under SiO₂, HSE06 was 0.58 eV off on average (28% of the gap). That failed our check, as it did no better between like cases than predicting no change. On Si its +1/0 levels were on average 0.31 eV too low (28%), and its 0/−1 levels 0.13 eV too high (12%). On SiC those of a C adatom over a second-layer C, which may not be the measured centre, were 2.01 eV too high (62%). Against 46 measured levels of main-group defects in bulk crystals, placed in the middle of such stacks' channels, HSE06 gave a value for 43, and was 0.13 eV off on average (7% of the gap). That missed our marks, but beat predicting no change between like cases. Against 24 measured levels of transition metals placed likewise, HSE06 was 0.18 eV off on average (13% of the gap). That passed our check. Against 9 measured levels in insulators, which are less surely assigned, HSE06 gave a value for 7, and was 0.54 eV off on average (8% of the insulator's calculated gap), mostly too low. That missed our marks, but beat predicting no change between like cases. Against 36 measured valence offsets at insulators, HSE06 was 0.73 eV off on average (36% of their size), mostly too low. That missed our marks, but beat predicting no change between like cases. HSE06's isotropic hyperfine couplings were a median of 22% from 9 measured ones. That missed our marks, but beat predicting no change between like cases."], "members": [{"member": "5.5 Å into the amorphous SiO₂ from interface 2, strained Si₀.₇₅Ge₀.₂₅(110) under SiO₂ (at Si131, which was bonded to four O)", "HSE06": 3.72, "HISS": 3.94, "r²SCAN": 3.8}, {"member": "2.4 Å into the amorphous SiO₂ from interface 2, strained Si₀.₇₅Ge₀.₂₅(110) under SiO₂ (at Si148, which was bonded to four O)", "HSE06": 3.89, "HISS": 4.08, "r²SCAN": 3.97}, {"member": "2.2 Å into the amorphous SiO₂ from interface 2, strained Si₀.₇₅Ge₀.₂₅(110) under SiO₂ (at Si143, which was bonded to four O)", "HSE06": 3.87, "HISS": 4.1, "r²SCAN": 3.93}, {"member": "1.1 Å into the amorphous SiO₂ from interface 2, strained Si₀.₇₅Ge₀.₂₅(110) under SiO₂ (at Si135, which was bonded to four O)", "note": "In HSE06 these atoms have left their sites in the clean stack, by up to 2.5 Å: in charge 0, O219. The energies and levels of such a charge include that rearrangement.", "HSE06": 3.75, "HISS": 4.0, "r²SCAN": 3.74}], "agreement": {"margin": 0.05, "all methods": {"on_each_member's_sign": {"agree": 4, "disagree": 0}, "on_each_pair's_order": {"agree": 4, "disagree": 1, "too_close_to_tell": 1}}, "HISS against HSE06": {"on_each_member's_sign": {"agree": 4, "disagree": 0}, "on_each_pair's_order": {"agree": 4, "disagree": 0, "too_close_to_tell": 2}, "mean_difference": 0.222, "mean_absolute_difference_as_percent_of_the_mean_size": 5.8, "mean_absolute_difference_in_changes_between_members_as_percent_of_their_mean_size": 30.2}, "r²SCAN against HSE06": {"on_each_member's_sign": {"agree": 4, "disagree": 0}, "on_each_pair's_order": {"agree": 4, "disagree": 0, "too_close_to_tell": 2}, "mean_difference": 0.0525, "mean_absolute_difference_as_percent_of_the_mean_size": 1.5, "mean_absolute_difference_in_changes_between_members_as_percent_of_their_mean_size": 46.0}}}]}